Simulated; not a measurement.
{"material": "amorphous SiO₂/largely crystalline HfO₂ with an oxide layer of 75% P and 25% Ge", "family": "dipole layers between amorphous silica and largely crystalline hafnia", "design": {"dopant": "P", "codopant": "Ge", "share": 25}, "added_cations_1e14_per_cm2": {"Ge": 1.81, "P": 5.44}, "method": "Learned potentials made this structure. NEP89 quenched the two films, and PET-MAD relaxed them, and then, with every mass set to 25 u, melted the middle of the stack at 5000 K, held it at 3200 K for 4.5 ps, cooled it to 1400 K in 9 ps and then to 100 K, and relaxed it. r²SCAN at 500 eV (PAW, Γ point, dipole correction) then relaxed it for up to 12 steps, towards 0.12 eV/Å. Atoms tagged 0 stayed where the potentials put them, and those tagged 2 moved as one body. The undoped stacks' and crystalline oxides' values were calculated beforehand in the DFT code, with the same PAW files. A threshold shift is the vacuum step of a blank, which is the same stack with a layer of HfO₂, less this stack's. In trials with P alone, no chain of bonds joined the silica to the hafnia in 3 of 16 cells. The shift of such a cell is that of two separate faces with the oxide between them, and not of a bonded gate stack.", "check_against_measurements": "This method missed its check: for six elements, differences between mean shifts were 0.32 V off, where 0.25 was allowed and predicting no change gives 0.44. That supports a large change's direction, and not its size. The other quantities are unchecked. No measured shift was compared for Ge. No measured shift was compared for P.", "limits": "There is no silicon channel, gate metal or fixed charge, and the layer was put at the interface by hand. The potentials have no explicit long-range electrostatics. PET-MAD's energies favour large dipoles more than r²SCAN's do, so it probably exaggerates differences between layers. The slab's free faces can set its gap. The melt's height is fixed by an assumed volume for each oxide, which the added thickness mostly repeats.", "note": "This is one small glass. Its step scatters from glass to glass by 0.6 to 1.2 V, depending on the layer, so only the mean of many is a prediction. A state's shares are as the DFT code divides it among the atoms, and another division would give other shares.", "zero_of_the_shifts": "The blank only adds HfO₂ to HfO₂, which should shift nothing, yet its vacuum step lies 0.26 ± 0.05 V from that of the stack with no layer, for an unknown cause. So the zero of these shifts is unsure by about that much, and those from the blank were mostly more negative than the measured ones. This layer's mean shift is negative from the blank and positive from the stack with no layer, so the calculation doesn't show which way it moves a threshold.", "threshold_shift_of_all_cells_V": {"mean": -0.185, "standard_error": 0.107, "cells": 119, "mean_from_the_stack_with_no_layer": 0.08}, "r2SCAN": {"vacuum_step_hafnia_less_silica_eV": -3.26, "slab_gap_eV": 2.505, "highest_filled_state_shares": {"O": 0.94, "Si": 0.01, "Hf": 0.0, "P": 0.04, "Ge": 0.0}, "lowest_empty_state_shares": {"O": 0.39, "Si": 0.0, "Hf": 0.61, "P": 0.0, "Ge": 0.0}, "threshold_shift_V": 1.42, "largest_force_left_eV_per_angstrom": 0.089, "dopants": {"Ge": {"effective_coordination_number": 3.7, "oxygen_bond_angstrom": 1.754, "share_of_its_oxygens_on_Si": 0.38, "share_of_its_oxygens_on_Hf": 0.25}, "P": {"effective_coordination_number": 3.85, "oxygen_bond_angstrom": 1.538, "share_of_its_oxygens_on_Si": 0.3, "share_of_its_oxygens_on_Hf": 0.39}}, "Si_O_Si_bridges": 43, "oxygens_on_one_Si": 11, "O_O_bonds": 0}, "structure_from_the_learned_potentials": {"cell_angstrom": [10.5, 10.5, 30.0], "elements": "O Si O Si O O Si Si O Si O Si O O O O Si O O O O Si Si O O O Si O O O O O Si O O O O Si O O O O Si O O Si Si Si O O O Si O O Si O O O O O O Si Si O O O O O Si Si Si Si O Hf O O Hf O O O Hf Hf O O O Hf O Hf O Hf O O Hf O O O O Hf O O O O O Hf Hf O O Hf Hf O O Hf Hf O Hf O O Hf O O O O O O O O Hf O Hf O Hf O O O O O O Hf O O O Hf Hf Hf O P O P O O O P O O O P O O P Ge O O O O O O O P O Ge O", "tags": "001110000111110001010111100110010101011101101011111100110110000000000011112222222112121111212222121111112121222222222121111222211122121211112111111111111111111111111111111", "positions_angstrom": [[10.264, 2.8, 5.427], [2.263, 7.018, 6.972], [6.167, 2.796, 9.544], [7.376, 0.08, 11.973], [4.145, 5.348, 12.902], [3.798, 2.827, 8.217], [10.419, 5.594, 7.467], [8.931, 3.667, 5.936], [3.517, 6.931, 5.969], [3.789, 6.607, 13.854], [6.661, 9.875, 10.651], [4.558, 2.534, 9.666], [7.512, 4.139, 11.371], [4.286, 8.698, 10.04], [2.628, 7.058, 8.552], [5.298, 7.05, 7.793], [6.586, 6.3, 8.385], [0.586, 5.736, 17.237], [7.691, 7.498, 8.45], [8.917, 6.375, 10.445], [1.378, 5.684, 6.789], [0.017, 0.428, 12.721], [6.151, 8.75, 14.147], [8.858, 2.483, 9.804], [0.546, 0.13, 11.111], [4.754, 1.205, 6.275], [3.985, 2.627, 6.612], [7.524, 6.462, 12.55], [0.888, 9.577, 13.334], [5.816, 10.239, 8.246], [1.142, 0.468, 6.058], [2.287, 7.152, 13.558], [9.658, 3.0, 8.498], [0.291, 3.564, 14.296], [2.437, 2.69, 6.064], [1.968, 4.09, 12.399], [10.167, 6.987, 8.244], [7.614, 5.699, 11.098], [3.922, 3.596, 10.744], [6.423, 9.966, 13.141], [7.506, 3.908, 5.15], [1.699, 8.401, 10.532], [5.268, 10.026, 9.801], [3.308, 9.922, 7.368], [8.914, 10.457, 12.455], [5.055, 7.336, 6.205], [0.621, 9.51, 9.997], [9.074, 7.49, 9.294], [6.414, 5.917, 9.97], [7.143, 1.657, 11.714], [9.606, 8.879, 9.871], [3.264, 4.79, 11.646], [1.452, 8.335, 6.464], [1.031, 9.946, 8.464], [3.007, 7.613, 10.013], [4.437, 0.939, 10.104], [5.306, 8.948, 5.982], [3.118, 6.189, 10.812], [8.498, 5.622, 14.811], [5.923, 6.235, 5.34], [10.247, 4.506, 8.65], [1.723, 9.815, 7.042], [6.281, 4.722, 5.911], [6.855, 5.044, 7.4], [4.933, 3.802, 5.983], [8.547, 2.899, 7.319], [9.44, 5.187, 6.246], [0.447, 2.175, 7.912], [0.943, 2.064, 6.343], [4.836, 10.209, 6.94], [10.211, 2.35, 15.255], [7.438, 2.755, 10.576], [3.763, 7.765, 20.686], [0.464, 9.118, 19.362], [0.593, 6.39, 24.787], [0.588, 8.832, 24.848], [9.343, 2.444, 24.425], [2.339, 6.439, 22.828], [4.089, 6.389, 24.785], [2.34, 1.192, 22.844], [2.339, 7.685, 24.417], [3.826, 3.863, 19.25], [9.769, 7.338, 13.403], [9.339, 9.164, 23.035], [5.946, 0.315, 19.207], [5.842, 2.444, 24.426], [0.909, 7.809, 15.779], [5.781, 1.567, 20.752], [8.505, 2.176, 15.579], [2.265, 6.403, 20.695], [5.837, 6.443, 22.827], [3.88, 2.502, 20.842], [0.592, 5.027, 23.31], [2.34, 3.91, 23.029], [7.591, 8.832, 24.85], [0.59, 3.589, 24.844], [7.623, 0.102, 21.16], [9.34, 7.688, 24.418], [0.344, 2.512, 20.083], [4.168, 0.066, 21.127], [6.107, 8.527, 20.252], [7.79, 2.647, 20.775], [0.612, 5.247, 21.289], [9.483, 6.364, 20.735], [4.09, 10.278, 23.326], [2.256, 10.17, 19.374], [9.343, 6.44, 22.831], [0.668, 3.854, 18.384], [7.591, 10.28, 23.328], [5.842, 3.914, 23.031], [7.592, 1.147, 24.803], [2.341, 2.442, 24.426], [0.59, 10.279, 23.327], [9.344, 3.91, 23.027], [7.594, 5.026, 23.307], [0.594, 1.145, 24.803], [4.088, 8.83, 24.846], [9.379, 1.303, 20.776], [4.092, 1.144, 24.802], [5.751, 3.21, 19.399], [4.137, 5.232, 20.996], [1.799, 7.804, 18.193], [0.55, 0.077, 21.211], [5.841, 9.168, 23.039], [7.594, 3.589, 24.841], [5.841, 1.196, 22.844], [5.84, 7.686, 24.417], [8.804, 8.121, 20.14], [7.653, 9.514, 19.282], [2.406, 2.568, 18.75], [4.09, 5.026, 23.309], [2.339, 9.165, 23.035], [7.538, 5.476, 21.12], [9.341, 1.191, 22.845], [9.447, 0.056, 19.163], [7.588, 6.392, 24.781], [5.696, 9.441, 15.526], [2.204, 1.347, 20.524], [6.081, 1.854, 16.375], [4.213, 10.281, 17.536], [4.09, 3.587, 24.842], [7.55, 4.1, 19.442], [4.259, 9.406, 19.402], [5.602, 6.742, 20.796], [7.984, 2.759, 17.911], [0.488, 3.574, 12.698], [0.464, 2.076, 12.32], [4.897, 5.102, 16.061], [6.015, 6.263, 16.498], [10.398, 0.993, 14.428], [7.557, 7.96, 14.426], [6.027, 7.058, 17.818], [6.421, 5.987, 18.94], [10.03, 4.459, 12.046], [4.328, 4.616, 17.4], [8.379, 6.722, 13.865], [2.177, 5.08, 19.195], [4.935, 7.759, 13.715], [0.701, 7.253, 17.215], [0.813, 8.005, 13.993], [3.806, 6.032, 15.415], [9.438, 4.869, 19.236], [9.996, 8.031, 17.825], [0.711, 7.687, 20.704], [7.053, 8.17, 17.752], [7.598, 0.286, 17.19], [0.248, 2.767, 16.755], [7.609, 1.838, 16.759], [4.665, 7.556, 18.242], [5.69, 0.122, 16.762], [5.568, 4.17, 15.178]]}, "structure_after_r2SCAN": {"cell_angstrom": [10.5, 10.5, 30.0], "elements": "O Si O Si O O Si Si O Si O Si O O O O Si O O O O Si Si O O O Si O O O O O Si O O O O Si O O O O Si O O Si Si Si O O O Si O O Si O O O O O O Si Si O O O O O Si Si Si Si O Hf O O Hf O O O Hf Hf O O O Hf O Hf O Hf O O Hf O O O O Hf O O O O O Hf Hf O O Hf Hf O O Hf Hf O Hf O O Hf O O O O O O O O Hf O Hf O Hf O O O O O O Hf O O O Hf Hf Hf O P O P O O O P O O O P O O P Ge O O O O O O O P O Ge O", "tags": "001110000111110001010111100110010101011101101011111100110110000000000011112222222112121111212222121111112121222222222121111222211122121211112111111111111111111111111111111", "positions_angstrom": [[10.264, 2.8, 5.427], [2.263, 7.018, 6.972], [6.172, 2.812, 9.499], [7.342, 0.122, 11.911], [4.097, 5.33, 12.812], [3.798, 2.827, 8.217], [10.419, 5.594, 7.467], [8.931, 3.667, 5.936], [3.517, 6.931, 5.969], [3.724, 6.677, 13.61], [6.64, 9.854, 10.638], [4.57, 2.526, 9.635], [7.535, 4.145, 11.35], [4.267, 8.709, 10.034], [2.628, 7.058, 8.552], [5.298, 7.05, 7.793], [6.586, 6.3, 8.385], [0.427, 5.882, 16.954], [7.691, 7.498, 8.45], [8.902, 6.432, 10.453], [1.378, 5.684, 6.789], [-0.045, 0.501, 12.608], [6.07, 8.775, 13.972], [8.856, 2.476, 9.798], [0.551, 0.193, 11.051], [4.754, 1.205, 6.275], [3.985, 2.627, 6.612], [7.52, 6.427, 12.563], [0.854, 9.686, 13.278], [5.816, 10.239, 8.246], [1.142, 0.468, 6.058], [2.24, 7.236, 13.296], [9.658, 3.0, 8.498], [0.239, 3.657, 14.154], [2.437, 2.69, 6.064], [1.936, 4.057, 12.272], [10.167, 6.987, 8.244], [7.623, 5.708, 11.083], [3.934, 3.587, 10.704], [6.383, 10.085, 13.118], [7.506, 3.908, 5.15], [1.676, 8.415, 10.533], [5.25, 10.026, 9.782], [3.308, 9.922, 7.368], [8.879, 10.472, 12.37], [5.055, 7.336, 6.205], [0.611, 9.528, 9.976], [9.075, 7.514, 9.278], [6.41, 5.923, 9.974], [7.103, 1.69, 11.676], [9.598, 8.906, 9.861], [3.236, 4.777, 11.546], [1.452, 8.335, 6.464], [1.031, 9.946, 8.464], [2.986, 7.639, 9.995], [4.445, 0.944, 10.102], [5.306, 8.948, 5.982], [3.093, 6.2, 10.77], [8.494, 5.778, 14.879], [5.923, 6.235, 5.34], [10.247, 4.506, 8.65], [1.723, 9.815, 7.042], [6.281, 4.722, 5.911], [6.855, 5.044, 7.4], [4.933, 3.802, 5.983], [8.547, 2.899, 7.319], [9.44, 5.187, 6.246], [0.447, 2.175, 7.912], [0.943, 2.064, 6.343], [4.836, 10.209, 6.94], [10.051, 2.459, 15.038], [7.43, 2.775, 10.535], [3.576, 7.993, 20.284], [0.222, 9.328, 19.076], [0.367, 6.638, 24.401], [0.362, 9.08, 24.462], [9.116, 2.692, 24.039], [2.112, 6.687, 22.442], [3.862, 6.637, 24.399], [2.113, 1.44, 22.458], [2.112, 7.933, 24.031], [3.608, 4.047, 18.955], [9.73, 7.419, 13.37], [9.113, 9.412, 22.649], [5.717, 0.524, 18.848], [5.615, 2.692, 24.04], [1.136, 7.911, 15.614], [5.583, 1.773, 20.379], [8.324, 2.33, 15.167], [2.029, 6.694, 20.228], [5.61, 6.691, 22.441], [3.656, 2.703, 20.531], [0.366, 5.275, 22.924], [2.113, 4.158, 22.642], [7.364, 9.08, 24.464], [0.364, 3.837, 24.458], [7.402, 0.339, 20.792], [9.113, 7.936, 24.032], [0.163, 2.735, 19.797], [3.942, 0.281, 20.746], [5.926, 8.742, 19.887], [7.625, 2.871, 20.301], [0.386, 5.497, 20.892], [9.248, 6.579, 20.363], [3.864, 10.526, 22.94], [2.03, 10.346, 19.012], [9.116, 6.688, 22.445], [0.452, 4.04, 18.089], [7.365, 10.528, 22.942], [5.615, 4.162, 22.645], [7.365, 1.395, 24.417], [2.114, 2.69, 24.04], [0.364, 10.527, 22.941], [9.117, 4.158, 22.64], [7.367, 5.274, 22.921], [0.367, 1.393, 24.417], [3.862, 9.078, 24.46], [9.168, 1.537, 20.395], [3.865, 1.392, 24.416], [5.529, 3.433, 19.144], [3.903, 5.479, 20.637], [1.673, 7.78, 18.148], [0.326, 0.286, 20.842], [5.615, 9.416, 22.652], [7.367, 3.837, 24.455], [5.614, 1.444, 22.458], [5.613, 7.934, 24.031], [8.651, 8.365, 19.712], [7.436, 9.759, 18.895], [2.212, 2.733, 18.413], [3.863, 5.274, 22.923], [2.113, 9.413, 22.649], [7.32, 5.694, 20.749], [9.114, 1.439, 22.459], [9.231, 0.295, 18.787], [7.362, 6.64, 24.395], [5.443, 9.36, 15.352], [2.004, 1.542, 20.151], [5.834, 1.94, 15.698], [3.965, 10.592, 17.171], [3.863, 3.835, 24.456], [7.315, 4.325, 18.975], [4.041, 9.635, 18.998], [5.388, 6.964, 20.418], [7.511, 3.053, 17.373], [0.428, 3.667, 12.554], [0.256, 2.186, 12.17], [4.8, 5.268, 15.809], [5.898, 6.46, 16.177], [10.334, 1.077, 14.306], [7.487, 8.044, 14.324], [5.896, 7.307, 17.455], [6.225, 6.23, 18.592], [10.042, 4.651, 11.951], [4.236, 4.807, 17.159], [8.35, 6.796, 13.846], [1.97, 5.222, 18.88], [4.909, 7.78, 13.426], [0.667, 7.378, 16.982], [0.807, 8.087, 13.824], [3.683, 6.168, 15.193], [9.213, 5.047, 18.878], [9.973, 8.262, 17.432], [0.454, 7.944, 20.466], [6.98, 8.355, 17.415], [7.312, 0.534, 16.823], [-0.046, 2.861, 16.575], [7.308, 2.036, 16.256], [4.541, 7.867, 17.813], [5.408, 0.291, 16.286], [5.504, 4.33, 14.963]]}, "run_times": ["melt and quench of 2 cells with the learned potential PET-MAD, 64 runs (171 atoms): 2,592 to 8,457 s each on 4 vCPUs (AMD EPYC, Intel Xeon).", "r²SCAN relaxation, 127 runs (171 atoms): 116 to 1,870 s each on 16 vCPUs (AMD EPYC, Intel Xeon).", "HSE06 single point, 4 runs (171 atoms): 499 to 594 s each on 16 vCPUs (AMD EPYC)."]}